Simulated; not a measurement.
{"formula": "MnNi3Cu4", "space_group": "C2/m", "property": "electric field gradients and quadrupole couplings", "method": {"name": "r²SCAN", "program": "our DFT code", "known_error": "In our tests on 74 crystals, none a known magnet or with a U, 83 quadrupole couplings lay typically 10% from the measured ones, but small ones can be far off, and in four salts with nearly degenerate d orbitals Fe's Mössbauer splittings were mostly 1.6 to 3 times too large."}, "notes": ["The gradients are for atoms at rest. Vzz is the tensor's principal value of largest size. A coupling is the size of eQVzz/h, for the isotope's tabulated quadrupole moment Q (Stone, IAEA, INDC(NDS)-0833, 2021). A site's number counts its element's sites in the structure's order.", "The gradients are those of the magnetic state, whose order, uneven filling of the orbitals or slight distortion can give a site a gradient or an asymmetry that the structure's symmetry forbids. Where it makes a site's atoms differ, the largest is given. An NQR line leaves out the hyperfine field of that order, which would split it.", "The remaining notes are on the crystal's structure and ground state.", "r²SCAN can give a metal moments that are too large, or that the real one lacks, and can choose the wrong order."], "caution": "Some of these results are doubtful; see the notes after them.", "values": {"sites": {"Mn": {"Vzz_1e21_V_per_m2": -1.55, "asymmetry": 0.82, "isotope": "55Mn", "quadrupole_coupling_size_MHz": 12.4, "highest_NQR_line_MHz": 3.37}, "Ni1": {"Vzz_1e21_V_per_m2": 2.71, "asymmetry": 0.45, "isotope": "61Ni", "quadrupole_coupling_size_MHz": 10.6, "highest_NQR_line_MHz": 5.49}, "Ni2": {"Vzz_1e21_V_per_m2": 0.98, "asymmetry": 0.27, "isotope": "61Ni", "quadrupole_coupling_size_MHz": 3.84, "highest_NQR_line_MHz": 1.94}, "Cu1": {"Vzz_1e21_V_per_m2": 0.78, "asymmetry": 0.34, "Vzz_axis": "towards a neighbouring Mn", "isotope": "63Cu", "quadrupole_coupling_size_MHz": 4.14, "highest_NQR_line_MHz": 2.11}, "Cu2": {"Vzz_1e21_V_per_m2": -0.26, "asymmetry": 0.69, "Vzz_axis": "at 37° to its shortest bond (to Ni)", "isotope": "63Cu", "quadrupole_coupling_size_MHz": 1.4, "highest_NQR_line_MHz": 0.752}}}, "structure": {"cell": {"a": 16.914, "b": 2.549, "c": 4.316, "beta": 103.98}, "sites": [["Mn", "2a", 0, 0, 0], ["Ni", "2d", 0, 0.5, 0.5], ["Ni", "4i", 0.3747, 0, 0.0303], ["Cu", "4i", 0.1253, 0, 0.4755], ["Cu", "4i", 0.2491, 0, 0.2482]], "relaxed_in": "r²SCAN", "starting_structure": "a calculated one from the Alexandria database"}, "ground_state": {"method": "r²SCAN", "program": "our DFT code", "energy_above_hull_meV_per_atom": 88, "magnetic_order": "antiferromagnetic"}, "notes_on_the_results": {"notes": ["At Cu1, a coarser mesh of k-points changes the gradient by 8%.", "At Cu2, a coarser mesh of k-points changes the gradient by 16%.", "By Löwdin's projections, Cu1's d orbitals hold 9.76 electrons, and dxy + dx²−y² − (dxz + dyz)/2 − dz² is 0.00, with z along the axis of Vzz; Cu2's d orbitals hold 9.79 electrons, and dxy + dx²−y² − (dxz + dyz)/2 − dz² is +0.01, with z along the axis of Vzz. These counts move charge from anions to cations, so they compare only between sites with like neighbours, and to about 0.03 electron. A positive imbalance makes Vzz more positive, but uneven p orbitals, which aren't counted, often outweigh it.", "The gradient at Ni1 and Ni2 is less sure than the known error says. In our repeats of gradients over 0.3 × 10²¹ V/m² that passed our other checks, our DFT code's and VASP's sizes differed by over a quarter at 17 of 48 sites of Ni and 12 of 44 of Ir, against 4% of all others.", "At Mn, Ni1 and Ni2, a coarser mesh of k-points may change the gradient by up to a quarter, or by 0.04 × 10²¹ V/m² where it is small.", "Where the asymmetry is near 1, Vzz's sign and axis say little."]}, "run_times": {"this_property": ["Our DFT code, r²SCAN single point with electric field gradients, 2 runs (16 atoms, spin-polarised): 1.8 min (540 k-points) and 11 min (1,183 k-points) on 16 vCPUs (AMD EPYC).", "Our DFT code, r²SCAN single point (16 atoms, 540 k-points, spin-polarised): 2.5 min on 16 vCPUs (AMD EPYC).", "Together these used 4.2 vCPU-hours."]}}